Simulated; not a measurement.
{"formula": "C13H20BrNO4", "space_group": "P-1", "property": "Bader charges", "method": {"name": "r²SCAN+rVV10, with Bader's analysis of the density", "program": "our DFT code", "known_error": "In our tests on over 100 crystals, our DFT code's and VASP's mean charges of an element differed by 0.01 e in the median, and by about 0.3 e at most, in perchlorates, where our DFT code's match a calculation with all the electrons."}, "notes": ["Sites are numbered by element in the order of the structure's list, and are given only where an element's atoms differ by 0.05 e or more.", "A Bader charge is not an oxidation state: in a salt it's usually smaller, and in an alloy it also counts how the atoms share the space.", "Our own script averages the atoms' charges, and gives any maximum of the density on a bond between two like atoms of a non-metal or metalloid to those atoms.", "The remaining notes are on the crystal's structure and ground state.", "In a crystal of molecules, the gap in r²SCAN+rVV10 was typically 35 to 45% narrower than by G₀W₀ in our tests."], "values": {"mean_charges_e": {"C": 0.38, "H": 0.07, "O": -1.2, "N": -1.25, "Br": -0.21}, "charges_of_unlike_sites_e": {"C1": -0.02, "C2": 1.46, "C3": -0.04, "C4": 2.16, "C5": -0.05, "C6": 0.35, "C7": -0.01, "C8": 0.05, "C9": -0.02, "C10": 0.43, "C11": 0.58, "C12": 0.0, "C13": 0.02, "H1": 0.06, "H2": 0.08, "H3": 0.05, "H4": 0.12, "H5": 0.09, "H6": 0.03, "H7": 0.63, "H8": 0.03, "H9": 0.01, "H10": 0.07, "H11": 0.02, "H12": 0.03, "H13": 0.02, "H14": 0.03, "H15": 0.0, "H16": 0.02, "H17": 0.03, "H18": 0.04, "H19": 0.0, "H20": 0.01, "O1": -1.24, "O2": -1.23, "O3": -1.15, "O4": -1.18}, "mean_basin_volumes_Å3": {"C": 8.0, "H": 6.3, "O": 15.4, "N": 10.4, "Br": 36.2}}, "structure": {"cell": {"a": 8.654, "b": 9.003, "c": 10.426, "alpha": 103.79, "beta": 112.41, "gamma": 102.16}, "sites": [["C", "2i", 0.0247, 0.4155, 0.2093], ["C", "2i", 0.0544, 0.532, 0.3488], ["C", "2i", 0.1266, 0.0231, 0.9001], ["C", "2i", 0.1397, 0.3376, 0.5811], ["C", "2i", 0.1467, 0.6386, 0.8875], ["C", "2i", 0.2511, 0.5667, 0.8214], ["C", "2i", 0.2578, 0.0478, 0.5583], ["C", "2i", 0.2958, 0.1013, 0.0434], ["C", "2i", 0.3609, 0.234, 0.4373], ["C", "2i", 0.3673, 0.2153, 0.58], ["C", "2i", 0.3956, 0.6953, 0.814], ["C", "2i", 0.4432, 0.7375, 0.3021], ["C", "2i", 0.446, 0.2144, 0.0344], ["H", "2i", 0.0253, 0.9358, 0.9074], ["H", "2i", 0.1309, 0.3828, 0.1933], ["H", "2i", 0.1214, 0.0124, 0.4747], ["H", "2i", 0.1452, 0.9663, 0.8053], ["H", "2i", 0.2071, 0.726, 0.9987], ["H", "2i", 0.2243, 0.1967, 0.3528], ["H", "2i", 0.2465, 0.7556, 0.6549], ["H", "2i", 0.2597, 0.044, 0.6626], ["H", "2i", 0.27, 0.1665, 0.1319], ["H", "2i", 0.3152, 0.4954, 0.8825], ["H", "2i", 0.3148, 0.9584, 0.5229], ["H", "2i", 0.3378, 0.0036, 0.0756], ["H", "2i", 0.3666, 0.6143, 0.2821], ["H", "2i", 0.379, 0.8195, 0.3377], ["H", "2i", 0.3991, 0.3027, -0.012], ["H", "2i", 0.4308, 0.3596, 0.4572], ["H", "2i", 0.4282, 0.1583, 0.3972], ["H", "2i", 0.4392, 0.6282, 0.7396], ["H", "2i", 0.4433, 0.745, 0.1993], ["H", "2i", 0.4845, 0.1428, 0.9585], ["O", "2i", 0.0272, 0.2488, 0.458], ["O", "2i", 0.1945, 0.6067, 0.4606], ["O", "2i", 0.3047, 0.3376, 0.6502], ["O", "2i", 0.3295, 0.8095, 0.76], ["N", "2i", 0.1129, 0.4576, 0.6739], ["Br", "2i", 0.017, 0.1873, 0.8498]], "relaxed_in": "r²SCAN+rVV10", "starting_structure": "a measured one from the Crystallography Open Database"}, "ground_state": {"method": "r²SCAN+rVV10", "program": "our DFT code", "energy_above_hull_meV_per_atom": 176, "magnetic_order": "none"}, "run_times": {"this_property": ["Our DFT code, r²SCAN+rVV10 single point with Bader charges (78 atoms, 72 k-points): 57 s on 16 vCPUs (Intel Xeon)."]}}